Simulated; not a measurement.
{"formula": "LaSF", "space_group": "P-6m2", "property": "Bader charges", "method": {"name": "r²SCAN, with Bader's analysis of the density", "program": "our DFT code", "known_error": "In our tests on over 100 crystals, our DFT code's and VASP's mean charges of an element differed by 0.01 e in the median, and by about 0.3 e at most, in perchlorates, where our DFT code's match a calculation with all the electrons."}, "notes": ["A Bader charge is not an oxidation state: in a salt it's usually smaller, and in an alloy it also counts how the atoms share the space.", "Our own script averages the atoms' charges, and gives any maximum of the density on a bond between two like atoms of a non-metal or metalloid to those atoms.", "The remaining notes are on the crystal's structure and ground state.", "The gap in r²SCAN is typically 20 to 30% too narrow, by our tests."], "caution": "The crystal's structure or ground state is in some doubt; see the notes after the results.", "structure": {"cell": {"a": 4.138, "c": 4.03}, "sites": [["La", "1a", 0, 0, 0], ["S", "1d", "1/3", "2/3", 0.5], ["F", "1e", "2/3", "1/3", 0]], "relaxed_in": "r²SCAN", "starting_structure": "a calculated one from the Alexandria database"}, "values": {"mean_charges_e": {"La": 2.11, "S": -1.3, "F": -0.81}, "mean_basin_volumes_Å3": {"La": 19.2, "S": 28.7, "F": 11.8}}, "ground_state": {"method": "r²SCAN", "program": "our DFT code", "energy_above_hull_meV_per_atom": 70, "magnetic_order": "none"}, "notes_on_the_results": {"notes": ["The remaining notes are on the crystal's structure and ground state.", "The crystal lies 70 meV per atom above another structure of this formula, a measured one (COD 1521890) in space group P4/nmm."]}, "run_times": {"this_property": ["Our DFT code, r²SCAN single point with Bader charges (3 atoms, 9×9×9 k-mesh): 6 s on 4 vCPUs (Intel Xeon)."]}}